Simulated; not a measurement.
{"material": "AlN with Sc on 45.8% of the cation sites, stress-free", "series": ["AlN with n Sc on cation sites, in a cell of 48 formula units, stress-free: the number n changes"], "method": "Plane-wave PAW DFT in our DFT code, with static nuclei, in a neutral periodic cell of 48 formula units, Al26Sc22N48. Structures were searched with the learned potential PET-MAD, which also proposed the steps, and relaxed on r²SCAN+rVV10's forces at the k-point (¼, ¼, ¼). Values in r²SCAN, PBEsol and LDA are each relaxed again in that functional, on its own lattice, and HSE06's are single points on the r²SCAN+rVV10 structures. Energies, gaps and charges are taken on four k-points that include Γ, after a search for lower electronic states, which also tries spin in the main method, and in the others if the gap is narrow. A gap is between the last filled and the first empty level there, a defect's included. The smooth cutoff is centred at 570 eV, or 510 eV in HSE06. The cell's size and c/a are free, and it keeps its hexagonal or cubic shape. The cations are in one fixed quasi-random arrangement. Coordinations are Hoppe's effective ones, with their weighted bond lengths. The layered structure is the wurtzite's own cell, relaxed with each column's mean buckling held at zero, so it needn't be a minimum. Rock salt and zinc blende have a quasi-random arrangement of their own. Two cells' levels are lined up by the mean electrostatic potential at their N atoms. There is no vibrational, surface or interface energy.", "known_errors": ["The checks against measurements give mean differences, for r²SCAN+rVV10 unless another method is named. Our marks were set beforehand. A value's is in brackets, and changes between compositions or stresses have to be within 50% of their size, with 80% going the right way.", "The lattice constant a, against AlScN and GaScN films: 0.8% off on 13 values (mark 1%); the changes are 31% off; 9 of 9 go the right way. This met our marks.", "The ratio c/a, against AlScN, AlBN, GaScN and ZnMgO films: 0.9% off on 20 values (mark 1.5%); the changes are 33% off; 12 of 12 go the right way. This met our marks.", "The HSE06 gap, against AlScN, AlBN, AlYN and ZnMgO films: 12% off on 13 values (mark 10%); the changes are 39% off; 7 of 8 go the right way. This missed our marks.", "The dopant's share past which rock salt is lower than wurtzite, against where it first appears in films: 33% off on 4 values (mark 25%). This missed our marks. It's 49% against 35 to 40% in AlScN, 37% against 58% in ZnMgO, and 19% against 30% in AlCrN.", "Other dopants weren't checked, nor the effects of vacancies or strain.", "VASP's r²SCAN+rVV10 differs by 1% on 7 energies (of 339 meV per formula unit on average).", "In undoped crystals, on 33 energies (of 350 meV per formula unit on average), the differences from the RPA are 3% for r²SCAN+rVV10, 5% for r²SCAN, 9% for PBEsol, 6% for LDA and 4% for HSE06.", "A doped cell's stress-free phases are searched twice, the second time harder. So a lower form may remain.", "Another quasi-random arrangement of the dopants changed 36 energies between phases by 5% on average, and 27 meV per formula unit at most."], "doubts": ["Some of these results are doubtful; see the notes after them."], "energy_over_the_wurtzite_phase_meV_per_formula_unit": {"layered hexagonal (held flat)": {"r²SCAN+rVV10": 22.2, "r²SCAN": 31.9, "PBEsol": -4.6, "HSE06": 21.3, "methods_agree_on_the_sign": "no among these, but the wurtzite phase isn't kept in LDA"}, "rock salt": {"r²SCAN+rVV10": 13.6, "r²SCAN": 59.7, "PBEsol": -47.5, "HSE06": 27.6, "methods_agree_on_the_sign": "no among these, but the wurtzite phase isn't kept in LDA"}, "zinc blende": {"r²SCAN+rVV10": 129.2, "r²SCAN": 125.9, "PBEsol": 127.7, "HSE06": 130.9, "methods_agree_on_the_sign": "yes among these, but the wurtzite phase isn't kept in LDA"}}, "lowest_of_these": {"r²SCAN+rVV10": "wurtzite", "r²SCAN": "wurtzite", "PBEsol": "rock salt", "HSE06": "wurtzite"}, "changes": {"from": "AlN, stress-free", "the layered hexagonal (held flat) phase's energy over the wurtzite phase's, in meV per formula unit": {"r²SCAN+rVV10": -195.2, "r²SCAN": -195.5, "PBEsol": -189.3, "HSE06": -194.6, "methods_agree_on_the_sign": "yes among these, but the wurtzite phase isn't kept in LDA"}, "the rock salt phase's energy over the wurtzite phase's, in meV per formula unit": {"r²SCAN+rVV10": -287.3, "r²SCAN": -282.5, "PBEsol": -256.2, "HSE06": -262.8, "methods_agree_on_the_sign": "yes among these, but the wurtzite phase isn't kept in LDA"}, "the zinc blende phase's energy over the wurtzite phase's, in meV per formula unit": {"r²SCAN+rVV10": 81.3, "r²SCAN": 77.6, "PBEsol": 83.2, "HSE06": 78.6, "methods_agree_on_the_sign": "yes among these, but the wurtzite phase isn't kept in LDA"}, "the wurtzite phase's gap, in eV": {"r²SCAN+rVV10": -1.66, "r²SCAN": -1.53, "PBEsol": -1.66, "HSE06": -1.56, "methods_agree_on_the_sign": "yes among these, but the wurtzite phase isn't kept in LDA"}, "the wurtzite phase's last filled and first empty levels, in eV": {"HSE06": [0.15, -1.4]}}, "phases": {"wurtzite": {"search": "PET-MAD relaxed 51 starts, of which 51 kept this phase, and r²SCAN+rVV10 refined 2.", "r²SCAN+rVV10": {"a_A": 3.341, "c_A": 4.919, "c_over_a": 1.473, "mean_u": 0.408, "least_and_most_buckling_of_a_column_A": [0.28, 0.57], "volume_per_cation_site_A3": 23.77, "by_element": {"Al": {"coordination": 4.0, "bond_A": 1.914, "bader_charge_e": 2.49}, "Sc": {"coordination": 4.0, "bond_A": 2.082, "bader_charge_e": 1.88}, "N": {"coordination": 3.8, "bond_A": 1.973, "bader_charge_e": -2.21}}}, "r²SCAN": {"a_A": 3.338, "c_A": 4.961}, "PBEsol": {"a_A": 3.364, "c_A": 4.809}, "gap_eV": {"r²SCAN+rVV10": 3.23, "r²SCAN": 3.37, "PBEsol": 2.45, "HSE06": 4.07}}, "layered hexagonal (held flat)": {"r²SCAN+rVV10": {"a_A": 3.482, "c_A": 4.327, "c_over_a": 1.243, "mean_u": 0.5, "least_and_most_buckling_of_a_column_A": [0.0, 0.0], "volume_per_cation_site_A3": 22.71, "by_element": {"Al": {"coordination": 4.5, "bond_A": 1.986, "bader_charge_e": 2.51}, "Sc": {"coordination": 4.8, "bond_A": 2.12, "bader_charge_e": 1.88}, "N": {"coordination": 4.6, "bond_A": 2.04, "bader_charge_e": -2.22}}}, "r²SCAN": {"a_A": 3.487, "c_A": 4.334}, "PBEsol": {"a_A": 3.484, "c_A": 4.31}, "LDA": {"a_A": 3.457, "c_A": 4.27}, "gap_eV": {"r²SCAN+rVV10": 1.56, "r²SCAN": 1.58, "PBEsol": 1.16, "LDA": 1.09, "HSE06": 2.36}, "last_filled_and_first_empty_levels'_shifts_from_the_wurtzite_phase_eV": {"HSE06": [1.15, -0.57]}}, "rock salt": {"search": "PET-MAD relaxed 51 starts, of which 51 kept this phase, and r²SCAN+rVV10 refined 2.", "r²SCAN+rVV10": {"a_A": 4.272, "volume_per_cation_site_A3": 19.49, "by_element": {"Al": {"coordination": 5.8, "bond_A": 2.088, "bader_charge_e": 2.52}, "Sc": {"coordination": 5.9, "bond_A": 2.175, "bader_charge_e": 1.89}, "N": {"coordination": 5.8, "bond_A": 2.124, "bader_charge_e": -2.23}}}, "r²SCAN": {"a_A": 4.279}, "PBEsol": {"a_A": 4.266}, "LDA": {"a_A": 4.231}, "gap_eV": {"r²SCAN+rVV10": 1.34, "r²SCAN": 1.37, "PBEsol": 0.86, "LDA": 0.79, "HSE06": 2.1}, "last_filled_and_first_empty_levels'_shifts_from_the_wurtzite_phase_eV": {"HSE06": [1.02, -0.96]}}, "zinc blende": {"search": "PET-MAD relaxed 51 starts, of which 51 kept this phase, and r²SCAN+rVV10 refined 2.", "r²SCAN+rVV10": {"a_A": 4.592, "volume_per_cation_site_A3": 24.21, "by_element": {"Al": {"coordination": 4.0, "bond_A": 1.918, "bader_charge_e": 2.48}, "Sc": {"coordination": 4.0, "bond_A": 2.078, "bader_charge_e": 1.86}, "N": {"coordination": 3.8, "bond_A": 1.975, "bader_charge_e": -2.2}}}, "r²SCAN": {"a_A": 4.6}, "PBEsol": {"a_A": 4.59}, "LDA": {"a_A": 4.553}, "gap_eV": {"r²SCAN+rVV10": 3.08, "r²SCAN": 3.11, "PBEsol": 2.64, "LDA": 2.63, "HSE06": 3.87}, "last_filled_and_first_empty_levels'_shifts_from_the_wurtzite_phase_eV": {"HSE06": [-0.33, -0.54]}}}, "r²SCAN+rVV10_structure_of_the_wurtzite_phase": {"cell_A": [[10.022, 0.0, 0.0], [0.0, 11.572, 0.0], [0.0, 0.0, 9.838]], "fractional_positions": {"Al": "0.9937 0.0063 0.9987; 0.1637 0.2420 0.0004; 0.9945 0.0055 0.5088; 0.1506 0.2527 0.5074; 0.9944 0.1680 0.7557; 0.1555 0.4097 0.7566; 0.9928 0.6656 0.2621; 0.9906 0.4946 0.5129; 0.9939 0.6678 0.7461; 0.1599 0.9226 0.7569; 0.3377 0.1750 0.2637; 0.5043 0.4112 0.2647; 0.5130 0.2483 0.5075; 0.5115 0.9224 0.2602; 0.5058 0.9184 0.7483; 0.8349 0.2505 0.9971; 0.6773 0.0025 0.5105; 0.8342 0.2492 0.5126; 0.6767 0.1647 0.7532; 0.8317 0.4139 0.7528; 0.6662 0.4933 0.0006; 0.8334 0.9128 0.2617; 0.6803 0.4995 0.5082; 0.8326 0.7473 0.5069; 0.6789 0.6651 0.7578; 0.8403 0.9182 0.7456", "Sc": "0.9971 0.1629 0.2467; 0.1578 0.4109 0.2411; 0.9919 0.4979 0.9850; 0.1584 0.7532 0.9949; 0.1603 0.9239 0.2399; 0.1518 0.7564 0.4954; 0.3367 0.0081 0.9987; 0.5019 0.2529 0.9926; 0.3354 0.0035 0.4869; 0.3283 0.1684 0.7315; 0.5092 0.4178 0.7327; 0.3351 0.4919 0.9962; 0.5037 0.7510 0.9879; 0.3333 0.6677 0.2527; 0.3257 0.4877 0.4911; 0.5143 0.7522 0.5022; 0.3276 0.6674 0.7378; 0.6775 0.9994 0.9911; 0.6670 0.1626 0.2497; 0.8287 0.4175 0.2508; 0.8397 0.7546 0.9960; 0.6703 0.6650 0.2421", "N": "0.9793 0.9946 0.1901; 0.1780 0.2355 0.1938; 0.9925 0.1661 0.4595; 0.1408 0.4089 0.4523; 0.0003 0.0059 0.7012; 0.1443 0.2545 0.6983; 0.9976 0.1680 0.9520; 0.1613 0.3995 0.9539; 0.9928 0.5139 0.1954; 0.1521 0.7459 0.2177; 0.9835 0.6546 0.4581; 0.1495 0.9309 0.4478; 0.9964 0.4989 0.7111; 0.1489 0.7611 0.7115; 0.9985 0.6660 0.9343; 0.1557 0.9309 0.9562; 0.3527 0.0119 0.2240; 0.4921 0.2552 0.2103; 0.3317 0.1882 0.4654; 0.5210 0.4108 0.4649; 0.3321 0.9857 0.7047; 0.5181 0.2401 0.7013; 0.3231 0.1757 0.9401; 0.5114 0.4221 0.9405; 0.3430 0.4897 0.2243; 0.5001 0.7651 0.2095; 0.3323 0.6682 0.4729; 0.5211 0.9264 0.4543; 0.3154 0.4878 0.7069; 0.5185 0.7521 0.7180; 0.3293 0.6646 0.9559; 0.5031 0.9215 0.9385; 0.6740 0.9866 0.2043; 0.8328 0.2513 0.1882; 0.6746 0.1647 0.4623; 0.8337 0.4103 0.4647; 0.6741 0.0005 0.7055; 0.8342 0.2497 0.7053; 0.6800 0.1713 0.9475; 0.8184 0.4072 0.9463; 0.6508 0.4910 0.1936; 0.8456 0.7561 0.2088; 0.6823 0.6574 0.4533; 0.8364 0.9153 0.4590; 0.6866 0.5094 0.6986; 0.8337 0.7529 0.7025; 0.6750 0.6523 0.9544; 0.8501 0.9228 0.9335"}}, "notes_on_the_results": {"doubts": ["In LDA, the wurtzite phase flattened into the non-polar layered structure. It ended with a mean buckling of 0.0 Å, 24 columns flat, and its atoms 0.11 Å rms sideways from their sites."]}, "run_times": ["one phase's search with PET-MAD, and its r²SCAN+rVV10 relaxations in our DFT code, 3 runs (96 atoms): 143 to 175 s each on 4 vCPUs (AMD EPYC).", "one phase's search with PET-MAD, and its r²SCAN+rVV10 relaxations in our DFT code, 3 runs (96 atoms): 120 to 136 s each on 8 vCPUs (AMD EPYC).", "one route's r²SCAN+rVV10 relaxations and elastic bands in our DFT code, with starts and steps from PET-MAD (96 atoms): 764 s on 4 vCPUs (AMD EPYC).", "r²SCAN+rVV10 single points in our DFT code, with a search for lower electronic states and Bader charges (96 atoms): 412 s on 16 vCPUs (AMD EPYC).", "the phases, bands and saddle relaxed again in r²SCAN, in our DFT code, with steps from PET-MAD (96 atoms): 865 s on 8 vCPUs (AMD EPYC).", "r²SCAN single points in our DFT code, with a search for lower electronic states (96 atoms): 179 s on 16 vCPUs (AMD EPYC).", "the phases, bands and saddle relaxed again in PBEsol, in our DFT code, with steps from PET-MAD (96 atoms): 506 s on 8 vCPUs (AMD EPYC).", "PBEsol single points in our DFT code, with a search for lower electronic states (96 atoms): 53 s on 16 vCPUs (AMD EPYC).", "the phases, bands and saddle relaxed again in LDA, in our DFT code, with steps from PET-MAD (96 atoms): 186 s on 8 vCPUs (AMD EPYC).", "LDA single points in our DFT code, with a search for lower electronic states (96 atoms): 31 s on 16 vCPUs (AMD EPYC).", "HSE06 single points in our DFT code, with a search for lower electronic states (96 atoms): 62 s on one H200."]}